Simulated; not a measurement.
{"formula": "Sc2MnSi3", "space_group": "P6_3/mmc", "property": "electric field gradients and quadrupole couplings", "method": {"name": "r²SCAN", "program": "dft", "known_error": "In our tests on 74 crystals, none a known magnet or with a U, 83 quadrupole couplings lay typically 10% from the measured ones, but small ones can be far off, and in four salts with nearly degenerate d orbitals Fe's Mössbauer splittings were mostly 1.6 to 3 times too large."}, "notes": ["The gradients are for atoms at rest. Vzz is the tensor's principal value of largest size. A coupling is the size of eQVzz/h, for the isotope's tabulated quadrupole moment Q (Stone, IAEA, INDC(NDS)-0833, 2021).", "The remaining notes are on the crystal's structure and ground state.", "r²SCAN can give a metal moments that are too large, or that the real one lacks, and can choose the wrong order."], "caution": "Some of these results are doubtful; see the notes after them.", "structure": {"cell": {"a": 5.139, "c": 7.914}, "sites": [["Sc", "4f", "1/3", "2/3", 0.0576], ["Mn", "2a", 0, 0, 0], ["Si", "6h", 0.8324, 0.6648, 0.25]], "relaxed_in": "r²SCAN", "starting_structure": "a calculated one from the Open Quantum Materials Database"}, "values": {"sites": {"Sc": {"Vzz_1e21_V_per_m2": -0.1, "asymmetry": 0.0, "Vzz_axis": "along c (towards a neighbouring Sc)", "isotope": "45Sc", "quadrupole_coupling_size_MHz": 0.541, "highest_NQR_line_MHz": 0.116}, "Mn": {"Vzz_1e21_V_per_m2": -1.45, "asymmetry": 0.0, "isotope": "55Mn", "quadrupole_coupling_size_MHz": 11.6, "highest_NQR_line_MHz": 3.48}, "Si": {"Vzz_1e21_V_per_m2": -4.79, "asymmetry": 0.2}}}, "ground_state": {"method": "r²SCAN", "program": "dft", "energy_above_hull_meV_per_atom": 98, "magnetic_order": "ferrimagnetic"}, "notes_on_the_results": {"notes": ["At Mn and Si, a coarser mesh of k-points may change the gradient by up to a quarter, or by 0.04 × 10²¹ V/m² where it is small.", "The gradients are those of the magnetic state, whose order, uneven filling of the orbitals or slight distortion can give a site a gradient or an asymmetry that the structure's symmetry forbids. Where it makes a site's atoms differ, the largest is given. Vzz runs from −0.102 to +0.029 at Sc and from −1.45 to +0.01 at Mn. An NQR line leaves out the hyperfine field of that order, which would split it."]}, "run_times": {"this_property": ["r²SCAN single point with electric field gradients, 2 runs (12 atoms, spin-polarised): 26 s (700 k-points) and 52 s (1,176 k-points) on 16 vCPUs (AMD EPYC)."]}}